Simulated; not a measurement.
{"material": "Rh on Ga₂AsSb(110)", "family": "semiconductors under one contact", "design": {"semiconductor": "Ga2AsSb", "face": "(110)", "contact": "Rh"}, "name": "Rh on Ga₂AsSb(110)", "semiconductor": "Ga2AsSb", "semiconductor_face": "(110)", "contact": "Rh", "contact_structure": "fcc", "contact_space_group": "Fm-3m", "spin": "none, so any magnetic order is left out", "terminating_element": null, "segregated_element": null, "method": "Periodic cells of alternating semiconductor and contact, each with two interfaces and its own orientation of the contact, which takes the strain. The learned potential PET-MAD chose each cell's endings and arrangement. Our DFT code then relaxed all but the semiconductor's middle in r²SCAN (PAW, 480 eV). A barrier joins r²SCAN's Fermi level to the bulk's HSE06 band edges through the electrostatic potential in that middle, with spin–orbit coupling in the valence edge. It and the interface energy are means of the cell's two interfaces. The interface energy is against the bulk semiconductor and the strained contact, whose strain energy is the learned potential's, at the chemical potentials given, which are in the middle of any range that is left free, and against the pure element for any added atoms. That with no reservoir has each cell at the potentials that favour it least, of those that the two crystals allow with the difference between the two mixed elements held as given. A relaxation has settled once its forces are under 0.12 eV/Å and the next step promises under 0.03 eV, or once they are under 0.35 eV/Å and two steps have gained under 0.03 eV.", "check_against_measurements": {"summary": "The calculated electron barriers were compared with 84 published values, for cleanly laid metals and a few silicides on 16 semiconductors, and their difference between two semiconductors under one contact was 0.42 eV off (root mean square), or 0.38 eV without two partly finished cases. Diamond, SiC, GaN and ZnO were then set aside, as their barriers had been 0.6 to 1.2 eV off in separate checks of changing the contact, and on the other eleven it was 0.30 eV off, against 0.58 eV for predicting none, with barriers that were 0.16 eV too low on average, and nearly 0.4 eV on ZnS, ZnTe and CdTe. The difference between two contacts on one III–V crystal was worse than predicting none, and so was that between two nitrides or other such compounds on Si or Ge. On Ge, counting a later comparison, six of the seven contacts that were calculated under 0.35 eV measure 0.49 to 0.60. The ordered alloys, InAs, GaSb, AlSb, AlP, BP, BAs, BeTe, CdSe, the polar faces of CdS, compound contacts on any of these but Si and Ge, hole barriers, interface energies and the effect of changing the face are unchecked.", "properties": {"electron barrier": {"bar": "missed, with an error in a change of 0.42 eV, against a bar of 0.40 and 1.50 for predicting no change, once two partly finished cases are counted", "least_change_taken_as_resolved": "0.45 eV"}}, "failed": {"a barrier's change between two contacts on one III–V crystal": "an error in a change of 0.22 eV, against a bar of 0.40 and 0.17 for predicting no change", "a barrier's change between two nitrides or other such compounds on Si or Ge": "an error in a change of 0.36 eV, against a bar of 0.40 and 0.26 for predicting no change"}}, "notes": ["arsenic's chemical potential is against its layers as r²SCAN relaxed them, which lie much further apart than in grey arsenic", "every interface is clean and at 0 K; the search lets the outer 3 to 4 Å of each crystal mix, which for a reactive metal can take up most or all of the contact, as that may be only 11 Å thick", "the search is short and can miss the lowest arrangement, and the barriers have no image lowering or band bending", "the k-mesh is shifted to leave out the zone's centre, so states at a band's very edge aren't sampled; a negative barrier means that the Fermi level lies in the band, and its size is rough", "VASP supplied the band edges' small steps from the k-mesh to the true extrema, and the spin–orbit shift", "the two mixed elements' chemical potentials differ as the energies of formation of GaAs and GaSb do, or as nearly as the contact allows", "Ga₂AsSb is an ordered crystal, which stands for the alloy with equal parts", "a parent compound's calculated gap is 0.2 to 0.4 eV too narrow, so this crystal's is probably narrower than the real alloy's"], "caution": "Some of these results are doubtful; see the notes after them.", "electron_barrier_eV": 0.15, "hole_barrier_eV": 0.26, "hse06_band_gap_eV": 0.41, "interface_energy_J_per_m2": -0.11, "interface_energy_with_no_reservoir_J_per_m2": -0.08, "values_are": "means over the cells", "cells_without_a_result": 0, "barrier_standard_error_eV": 0.08, "barrier_standard_error_is": "from the difference between a cell's two interfaces", "chemical_potentials_against_the_elements_eV": {"Ga": -0.2, "As": -0.63, "Sb": -0.2, "Rh": 0.0}, "cells": [{"contact_face": "(111)", "contact_strains_percent": [2.0, -3.4], "area_angstrom2": 98.6, "formula": "As24Ga51Rh90Sb24", "electron_barrier_eV": 0.23, "hole_barrier_eV": 0.18, "interface_energy_J_per_m2": -0.16, "k_mesh": [4, 2, 1], "largest_force_eV_per_angstrom": 0.064, "relaxation_settled": true, "thickest_mixed_layer_angstrom": 3.3, "contact_atoms": 90, "contact_atoms_over_3.6_angstrom_from_the_semiconductors": 40, "structure_from_the_learned_potential": {"lattice_angstrom": [[4.176, 5.905, 0.0], [-12.527, 5.905, 0.0], [-1.109, -2.681, 36.86]], "species": ["Rh", "Rh", "Rh", "Rh", "Rh", "Rh", "Rh", "Rh", "Rh", "Rh", "Rh", "Rh", "Rh", "Rh", "Rh", "Rh", "Rh", "Rh", "Ga", "Rh", "Rh", "Rh", "Rh", "Rh", "Rh", "Rh", "Rh", "Rh", "Rh", "Ga", "Sb", "Rh", "Ga", "Ga", "Ga", "Sb", "Sb", "Ga", "Rh", "Sb", "Rh", "Ga", "As", "As", "As", "Ga", "As", "Ga", "Ga", "Ga", "Ga", "Ga", "Ga", "Sb", "Sb", "Sb", "Sb", "As", "Ga", "As", "Ga", "As", "Ga", "As", "Ga", "Ga", "Sb", "Ga", "Sb", "Ga", "Sb", "Ga", "Sb", "As", "Ga", "As", "Ga", "As", "Ga", "As", "Ga", "Ga", "Sb", "Ga", "Sb", "Ga", "Sb", "Ga", "Sb", "As", "Ga", "As", "Ga", "As", "Ga", "As", "Ga", "Ga", "Sb", "Ga", "Sb", "Ga", "Sb", "Ga", "Sb", "As", "As", "As", "Ga", "Ga", "Ga", "Ga", "As", "Ga", "Sb", "Ga", "Rh", "Sb", "Sb", "Rh", "Ga", "Sb", "Rh", "As", "Rh", "Rh", "Rh", "Rh", "Ga", "Rh", "Rh", "Rh", "Ga", "Ga", "Ga", "Rh", "Ga", "As", "Ga", "As", "As", "Rh", "Rh", "Rh", "Rh", "Rh", "Rh", "Rh", "Rh", "Rh", "Rh", "Rh", "Rh", "Rh", "Rh", "Rh", "Rh", "Rh", "Rh", "Rh", "Rh", "Rh", "Rh", "Rh", "Rh", "Rh", "Rh", "Rh", "Rh", "Rh", "Rh", "Rh", "Rh", "Rh", "Rh", "Rh", "Rh", "Rh", "Rh", "Rh", "Rh", "Rh", "Rh", "Rh", "Rh", "Rh", "Rh", "Rh", "Rh"], "cartesian_positions_angstrom": [[-0.871, 6.087, -15.839], [1.78, 6.857, -15.844], [-8.915, 10.929, -15.84], [0.2, 1.708, -15.791], [-7.107, 9.094, -15.801], [-7.906, 6.466, -15.793], [-4.506, 9.821, -15.762], [-9.726, 8.337, -15.767], [-2.663, 7.959, -15.753], [-10.497, 5.746, -15.775], [0.983, 4.283, -15.826], [-4.231, 2.788, -15.742], [-6.031, 4.639, -15.721], [-3.479, 5.366, -15.713], [-1.637, 3.546, -15.733], [-5.295, 7.217, -15.74], [0.289, 7.018, -13.694], [-6.866, 7.588, -13.634], [2.164, 5.365, -13.658], [-2.3, 6.43, -13.552], [-11.957, 6.127, -13.585], [-9.393, 6.829, -13.545], [-8.627, 9.492, -13.555], [-7.486, 5.002, -13.51], [-5.67, 3.138, -13.48], [-1.337, 1.98, -13.532], [1.237, 2.914, -13.535], [-3.152, 3.871, -13.436], [-5.968, 10.117, -13.396], [-0.61, 4.557, -13.469], [-4.095, 8.31, -13.442], [-4.963, 5.774, -13.128], [-9.592, 8.356, -11.64], [-7.636, 10.57, -11.581], [-8.974, 5.418, -11.503], [-3.016, 2.083, -11.473], [0.174, 1.682, -11.45], [-3.128, 5.421, -11.374], [-0.745, 6.203, -11.306], [-6.358, 6.961, -11.219], [-6.37, 4.378, -11.028], [-1.725, 8.053, -10.102], [-0.101, 4.709, -9.469], [-8.305, 4.362, -9.407], [-4.326, 4.521, -9.394], [2.029, 3.21, -9.454], [-8.209, 10.236, -9.224], [-2.114, 3.239, -9.211], [-6.14, 8.82, -9.242], [-8.384, 5.785, -7.331], [-4.119, 5.806, -7.278], [-0.085, 5.832, -7.26], [-8.291, 11.777, -7.266], [-2.104, 7.476, -7.435], [-10.423, 7.464, -7.38], [-2.108, 1.447, -7.31], [-6.247, 7.272, -7.192], [-8.351, 4.429, -5.22], [-6.264, 8.96, -5.22], [-4.176, 4.429, -5.22], [-6.264, 3.055, -5.22], [-8.351, 10.334, -5.22], [2.088, 3.055, -5.22], [0.0, 4.429, -5.22], [-2.088, 3.055, -5.22], [-8.351, 5.803, -3.132], [-6.264, 7.381, -3.132], [-4.176, 5.803, -3.132], [-2.088, 7.381, -3.132], [-8.351, 11.708, -3.132], [-10.439, 7.381, -3.132], [0.0, 5.803, -3.132], [-2.088, 1.476, -3.132], [-8.351, 4.429, -1.044], [-6.264, 8.96, -1.044], [-4.176, 4.429, -1.044], [-6.264, 3.055, -1.044], [-8.351, 10.334, -1.044], [2.088, 3.055, -1.044], [0.0, 4.429, -1.044], [-2.088, 3.055, -1.044], [-8.351, 5.803, 1.044], [-6.264, 7.381, 1.044], [-4.176, 5.803, 1.044], [-2.088, 7.381, 1.044], [-8.351, 11.708, 1.044], [-10.439, 7.381, 1.044], [0.0, 5.803, 1.044], [-2.088, 1.476, 1.044], [-8.351, 4.429, 3.132], [-6.264, 8.96, 3.132], [-4.176, 4.429, 3.132], [-6.264, 3.055, 3.132], [-8.351, 10.334, 3.132], [2.088, 3.055, 3.132], [0.0, 4.429, 3.132], [-2.088, 3.055, 3.132], [-8.351, 5.803, 5.22], [-6.264, 7.381, 5.22], [-4.176, 5.803, 5.22], [-2.088, 7.381, 5.22], [-8.351, 11.708, 5.22], [-10.439, 7.381, 5.22], [0.0, 5.803, 5.22], [-2.088, 1.476, 5.22], [0.036, 4.438, 7.176], [-4.116, 4.493, 7.208], [-8.469, 10.186, 7.195], [-2.07, 3.161, 7.234], [-6.389, 8.84, 7.383], [-10.533, 8.788, 7.488], [-1.881, 8.736, 7.53], [-7.883, 4.425, 7.678], [-3.798, 6.445, 8.712], [-0.359, 5.881, 9.423], [-9.11, 10.842, 9.472], [-4.833, 8.798, 9.236], [-1.48, 2.272, 9.667], [-7.006, 7.268, 9.617], [-2.036, 7.807, 9.795], [1.29, 2.189, 9.789], [-10.438, 5.189, 9.959], [-7.038, 4.695, 10.176], [-4.733, 3.838, 10.314], [-2.463, 4.813, 10.499], [1.731, 5.894, 10.887], [-4.775, 6.358, 11.014], [-8.221, 10.54, 11.763], [-3.877, 8.71, 11.706], [-6.3, 8.541, 11.822], [-10.771, 7.12, 11.986], [-2.304, 2.567, 12.137], [1.802, 3.814, 12.267], [-2.726, 6.445, 12.417], [-0.071, 7.115, 12.392], [-5.766, 3.22, 12.332], [-0.78, 4.486, 12.405], [-8.606, 8.144, 12.397], [-5.54, 10.832, 12.522], [-0.687, 0.85, 12.512], [-6.536, 5.69, 12.494], [-8.216, 6.385, 14.145], [3.295, 4.983, 14.384], [-3.764, 5.321, 14.514], [-1.148, 6.069, 14.379], [-4.8, 9.695, 14.526], [0.694, 4.242, 14.491], [1.513, 6.856, 14.436], [-5.567, 7.165, 14.304], [-7.389, 9.05, 14.391], [-2.977, 7.924, 14.494], [-10.004, 8.307, 14.474], [-0.051, 1.701, 14.615], [-6.341, 4.562, 14.584], [-1.931, 3.514, 14.581], [-4.493, 2.766, 14.571], [-10.834, 5.717, 14.56], [-0.016, 7.142, 16.692], [-0.786, 4.604, 16.707], [-1.58, 2.007, 16.722], [-1.836, 8.983, 16.755], [-2.629, 6.42, 16.688], [-3.413, 3.846, 16.727], [-4.45, 8.248, 16.706], [-5.238, 5.697, 16.712], [-6.267, 10.116, 16.706], [-7.062, 7.517, 16.578], [-7.852, 4.942, 16.67], [-8.116, 11.956, 16.73], [-8.864, 9.381, 16.632], [-9.656, 6.792, 16.656], [1.835, 5.336, 16.651], [1.069, 2.781, 16.736], [-1.507, 7.503, 18.915], [-2.28, 4.943, 18.882], [-3.094, 2.338, 18.894], [-3.338, 9.342, 18.903], [-4.121, 6.77, 18.924], [-4.906, 4.194, 18.927], [-5.945, 8.617, 18.858], [-6.72, 6.039, 18.878], [-7.759, 10.469, 18.881], [-8.52, 7.887, 18.81], [-9.324, 5.311, 18.886], [2.91, 6.402, 18.881], [2.185, 3.842, 18.879], [-11.148, 7.155, 18.869], [0.324, 5.675, 18.87], [-0.468, 3.087, 18.871]]}, "structure_relaxed_in_r2scan": {"lattice_angstrom": [[4.176, 5.905, 0.0], [-12.527, 5.905, 0.0], [-1.091, -2.659, 36.841]], "species": ["Rh", "Rh", "Rh", "Rh", "Rh", "Rh", "Rh", "Rh", "Rh", "Rh", "Rh", "Rh", "Rh", "Rh", "Rh", "Rh", "Rh", "Rh", "Ga", "Rh", "Rh", "Rh", "Rh", "Rh", "Rh", "Rh", "Rh", "Rh", "Rh", "Ga", "Sb", "Rh", "Ga", "Ga", "Ga", "Sb", "Sb", "Ga", "Rh", "Sb", "Rh", "Ga", "As", "As", "As", "Ga", "As", "Ga", "Ga", "Ga", "Ga", "Ga", "Ga", "Sb", "Sb", "Sb", "Sb", "As", "Ga", "As", "Ga", "As", "Ga", "As", "Ga", "Ga", "Sb", "Ga", "Sb", "Ga", "Sb", "Ga", "Sb", "As", "Ga", "As", "Ga", "As", "Ga", "As", "Ga", "Ga", "Sb", "Ga", "Sb", "Ga", "Sb", "Ga", "Sb", "As", "Ga", "As", "Ga", "As", "Ga", "As", "Ga", "Ga", "Sb", "Ga", "Sb", "Ga", "Sb", "Ga", "Sb", "As", "As", "As", "Ga", "Ga", "Ga", "Ga", "As", "Ga", "Sb", "Ga", "Rh", "Sb", "Sb", "Rh", "Ga", "Sb", "Rh", "As", "Rh", "Rh", "Rh", "Rh", "Ga", "Rh", "Rh", "Rh", "Ga", "Ga", "Ga", "Rh", "Ga", "As", "Ga", "As", "As", "Rh", "Rh", "Rh", "Rh", "Rh", "Rh", "Rh", "Rh", "Rh", "Rh", "Rh", "Rh", "Rh", "Rh", "Rh", "Rh", "Rh", "Rh", "Rh", "Rh", "Rh", "Rh", "Rh", "Rh", "Rh", "Rh", "Rh", "Rh", "Rh", "Rh", "Rh", "Rh", "Rh", "Rh", "Rh", "Rh", "Rh", "Rh", "Rh", "Rh", "Rh", "Rh", "Rh", "Rh", "Rh", "Rh", "Rh", "Rh"], "cartesian_positions_angstrom": [[-0.869, 6.078, -15.828], [1.755, 6.838, -15.843], [-8.935, 10.901, -15.831], [0.184, 1.675, -15.796], [-7.128, 9.066, -15.783], [-7.925, 6.439, -15.797], [-4.516, 9.812, -15.766], [-9.746, 8.309, -15.752], [-2.675, 7.922, -15.76], [-10.51, 5.718, -15.789], [0.963, 4.242, -15.84], [-4.258, 2.757, -15.733], [-6.058, 4.608, -15.71], [-3.5, 5.337, -15.707], [-1.666, 3.515, -15.753], [-5.327, 7.174, -15.75], [0.276, 6.974, -13.681], [-6.876, 7.55, -13.622], [2.153, 5.319, -13.683], [-2.318, 6.391, -13.559], [-11.964, 6.117, -13.573], [-9.399, 6.793, -13.562], [-8.622, 9.462, -13.551], [-7.502, 4.954, -13.49], [-5.682, 3.103, -13.435], [-1.338, 1.956, -13.577], [1.239, 2.875, -13.559], [-3.154, 3.843, -13.432], [-6.008, 10.087, -13.39], [-0.616, 4.532, -13.56], [-4.118, 8.289, -13.525], [-4.984, 5.748, -13.129], [-9.588, 8.297, -11.639], [-7.675, 10.561, -11.569], [-9.017, 5.405, -11.516], [-2.984, 2.098, -11.491], [0.163, 1.704, -11.459], [-3.153, 5.441, -11.352], [-0.806, 6.318, -11.295], [-6.28, 6.973, -11.21], [-6.328, 4.382, -11.031], [-1.748, 8.097, -9.984], [-0.116, 4.749, -9.503], [-8.278, 4.402, -9.424], [-4.303, 4.499, -9.358], [2.049, 3.231, -9.468], [-8.174, 10.23, -9.197], [-2.087, 3.25, -9.207], [-6.075, 8.838, -9.239], [-8.381, 5.787, -7.332], [-4.132, 5.798, -7.264], [-0.061, 5.814, -7.272], [-8.266, 11.783, -7.25], [-2.104, 7.449, -7.394], [-10.408, 7.484, -7.384], [-2.092, 1.444, -7.314], [-6.248, 7.283, -7.196], [-8.351, 4.429, -5.22], [-6.264, 8.96, -5.22], [-4.176, 4.429, -5.22], [-6.264, 3.055, -5.22], [-8.351, 10.334, -5.22], [2.088, 3.055, -5.22], [0.0, 4.429, -5.22], [-2.088, 3.055, -5.22], [-8.351, 5.803, -3.132], [-6.264, 7.381, -3.132], [-4.176, 5.803, -3.132], [-2.088, 7.381, -3.132], [-8.351, 11.708, -3.132], [-10.439, 7.381, -3.132], [0.0, 5.803, -3.132], [-2.088, 1.476, -3.132], [-8.351, 4.429, -1.044], [-6.264, 8.96, -1.044], [-4.176, 4.429, -1.044], [-6.264, 3.055, -1.044], [-8.351, 10.334, -1.044], [2.088, 3.055, -1.044], [0.0, 4.429, -1.044], [-2.088, 3.055, -1.044], [-8.351, 5.803, 1.044], [-6.264, 7.381, 1.044], [-4.176, 5.803, 1.044], [-2.088, 7.381, 1.044], [-8.351, 11.708, 1.044], [-10.439, 7.381, 1.044], [0.0, 5.803, 1.044], [-2.088, 1.476, 1.044], [-8.351, 4.429, 3.132], [-6.264, 8.96, 3.132], [-4.176, 4.429, 3.132], [-6.264, 3.055, 3.132], [-8.351, 10.334, 3.132], [2.088, 3.055, 3.132], [0.0, 4.429, 3.132], [-2.088, 3.055, 3.132], [-8.351, 5.803, 5.22], [-6.264, 7.381, 5.22], [-4.176, 5.803, 5.22], [-2.088, 7.381, 5.22], [-8.351, 11.708, 5.22], [-10.439, 7.381, 5.22], [0.0, 5.803, 5.22], [-2.088, 1.476, 5.22], [0.018, 4.397, 7.148], [-4.121, 4.496, 7.195], [-8.445, 10.193, 7.183], [-2.092, 3.141, 7.248], [-6.348, 8.869, 7.386], [-10.511, 8.782, 7.506], [-1.915, 8.739, 7.526], [-7.893, 4.454, 7.693], [-3.778, 6.457, 8.698], [-0.362, 5.82, 9.411], [-9.051, 10.81, 9.476], [-4.831, 8.786, 9.268], [-1.498, 2.266, 9.679], [-7.038, 7.35, 9.689], [-2.011, 7.76, 9.822], [1.279, 2.253, 9.842], [-10.332, 5.336, 9.922], [-7.138, 4.758, 10.194], [-4.803, 3.884, 10.194], [-2.458, 4.752, 10.525], [1.752, 5.862, 10.844], [-4.781, 6.327, 10.973], [-8.116, 10.514, 11.762], [-3.828, 8.68, 11.733], [-6.247, 8.464, 11.976], [-10.812, 7.159, 12.072], [-2.24, 2.491, 12.186], [1.809, 3.832, 12.28], [-2.763, 6.381, 12.437], [-0.125, 7.192, 12.316], [-5.724, 3.34, 12.289], [-0.788, 4.505, 12.409], [-8.606, 8.174, 12.436], [-5.463, 10.85, 12.454], [-0.701, 0.76, 12.518], [-6.527, 5.746, 12.509], [-8.197, 6.389, 14.168], [3.303, 4.987, 14.37], [-3.735, 5.329, 14.526], [-1.102, 6.102, 14.374], [-4.801, 9.69, 14.468], [0.706, 4.25, 14.49], [1.509, 6.872, 14.448], [-5.546, 7.157, 14.407], [-7.373, 9.061, 14.433], [-2.944, 7.953, 14.438], [-9.987, 8.309, 14.492], [-0.018, 1.708, 14.553], [-6.341, 4.569, 14.584], [-1.908, 3.535, 14.564], [-4.492, 2.786, 14.541], [-10.798, 5.717, 14.527], [-0.003, 7.157, 16.679], [-0.778, 4.613, 16.696], [-1.569, 2.021, 16.693], [-1.824, 8.994, 16.738], [-2.62, 6.433, 16.672], [-3.402, 3.854, 16.706], [-4.436, 8.26, 16.67], [-5.227, 5.702, 16.716], [-6.255, 10.13, 16.691], [-7.054, 7.527, 16.62], [-7.848, 4.948, 16.677], [-8.106, 11.968, 16.694], [-8.861, 9.392, 16.643], [-9.648, 6.792, 16.66], [1.837, 5.336, 16.646], [1.069, 2.773, 16.711], [-1.5, 7.5, 18.901], [-2.272, 4.938, 18.863], [-3.083, 2.339, 18.893], [-3.336, 9.331, 18.879], [-4.106, 6.767, 18.906], [-4.898, 4.191, 18.913], [-5.938, 8.61, 18.83], [-6.714, 6.032, 18.878], [-7.757, 10.474, 18.864], [-8.523, 7.879, 18.816], [-9.32, 5.298, 18.878], [2.914, 6.404, 18.854], [2.179, 3.83, 18.865], [-11.15, 7.143, 18.853], [0.324, 5.671, 18.856], [-0.458, 3.081, 18.849]]}}, {"contact_face": "(100)", "contact_strains_percent": [3.2, -5.5], "area_angstrom2": 98.6, "formula": "As28Ga53Rh98Sb24", "electron_barrier_eV": 0.29, "hole_barrier_eV": 0.13, "interface_energy_J_per_m2": -0.32, "rough_electron_barriers_at_the_semiconductors_upper_and_lower_faces_from_the_field_in_its_middle_eV": [0.21, 0.36], "k_mesh": [4, 2, 1], "largest_force_eV_per_angstrom": 0.072, "relaxation_settled": true, "thickest_mixed_layer_angstrom": 3.9, "contact_atoms": 98, "contact_atoms_over_3.6_angstrom_from_the_semiconductors": 41, "structure_from_the_learned_potential": {"lattice_angstrom": [[4.176, 5.905, 0.0], [-12.527, 5.905, 0.0], [0.115, 3.702, 39.494]], "species": ["Rh", "Rh", "Rh", "Rh", "Rh", "Rh", "Rh", "Rh", "Rh", "Rh", "Rh", "Rh", "Rh", "Rh", "As", "Ga", "Ga", "Ga", "Rh", "Rh", "Rh", "Rh", "As", "Ga", "Rh", "Rh", "Rh", "Ga", "Ga", "Rh", "Ga", "Rh", "As", "Rh", "Ga", "Rh", "Sb", "Rh", "Sb", "Rh", "Sb", "As", "Rh", "Ga", "Sb", "As", "Ga", "As", "Ga", "As", "As", "Ga", "Ga", "Ga", "Ga", "Ga", "Ga", "Sb", "Sb", "Sb", "Sb", "As", "Ga", "As", "Ga", "As", "Ga", "As", "Ga", "Ga", "Sb", "Ga", "Sb", "Ga", "Sb", "Ga", "Sb", "As", "Ga", "As", "Ga", "As", "Ga", "As", "Ga", "Ga", "Sb", "Ga", "Sb", "Ga", "Sb", "Ga", "Sb", "As", "Ga", "As", "Ga", "As", "Ga", "As", "Ga", "Ga", "Sb", "Ga", "Sb", "Ga", "Sb", "Ga", "Sb", "As", "As", "As", "As", "Ga", "Ga", "Ga", "Ga", "Ga", "Ga", "Ga", "Ga", "Sb", "Sb", "Sb", "Rh", "Sb", "As", "Rh", "Rh", "Rh", "Rh", "Rh", "As", "As", "Rh", "Rh", "Rh", "Rh", "Rh", "Rh", "Rh", "Rh", "As", "Ga", "Ga", "Ga", "Ga", "Rh", "Rh", "Rh", "Rh", "Rh", "Rh", "Rh", "Rh", "Rh", "Rh", "Rh", "Rh", "Rh", "Rh", "Rh", "Rh", "Rh", "Rh", "Rh", "Rh", "Rh", "Rh", "Rh", "Rh", "Rh", "Rh", "Rh", "Rh", "Rh", "Rh", "Rh", "Rh", "Rh", "Rh", "Rh", "Rh", "Rh", "Rh", "Rh", "Rh", "Rh", "Rh", "Rh", "Rh", "Rh", "Rh", "Rh", "Rh", "Rh", "Rh", "Rh", "Rh", "Rh", "Rh", "Rh", "Rh"], "cartesian_positions_angstrom": [[0.341, 4.354, -17.177], [-0.285, 6.927, -17.164], [-6.817, 11.09, -17.116], [-5.652, 6.089, -17.162], [-2.364, 4.003, -17.158], [-6.23, 8.592, -17.141], [-8.306, 5.692, -17.059], [2.984, 4.824, -17.032], [-4.944, 3.646, -17.069], [-8.883, 8.255, -17.019], [-1.744, 1.461, -17.084], [-3.525, 9.085, -17.041], [-2.95, 6.506, -16.988], [0.996, 1.811, -16.794], [-0.672, 2.967, -15.378], [-1.763, 8.152, -15.365], [1.221, 5.829, -15.364], [-4.712, 7.544, -15.306], [-3.323, 2.491, -15.178], [-1.246, 5.302, -15.164], [-5.275, 9.928, -15.058], [-6.74, 4.876, -15.078], [-11.282, 6.016, -14.905], [-8.349, 7.11, -14.846], [-8.42, 9.799, -14.741], [-3.968, 5.236, -14.732], [-0.954, 0.818, -14.278], [-2.156, 6.609, -13.37], [2.177, 4.441, -13.177], [-9.653, 5.939, -13.059], [-3.801, 9.964, -13.096], [-5.508, 3.107, -13.106], [-5.593, 5.611, -13.04], [0.437, 6.453, -13.029], [-2.954, 3.424, -13.006], [-0.277, 3.375, -12.984], [-6.73, 9.361, -12.822], [-8.287, 11.326, -11.941], [-11.022, 7.694, -11.764], [-3.551, 5.416, -11.689], [-1.705, 1.389, -11.569], [-0.893, 5.162, -11.463], [-5.805, 7.419, -11.471], [-7.991, 6.298, -11.236], [-3.209, 8.023, -11.266], [-8.318, 10.352, -9.639], [-6.214, 8.944, -9.582], [-4.09, 4.436, -9.466], [-10.41, 8.98, -9.473], [-8.39, 4.694, -9.268], [-0.076, 4.338, -9.247], [-2.126, 2.906, -9.269], [-6.296, 3.343, -9.205], [-8.315, 11.613, -7.43], [-4.179, 5.794, -7.344], [-0.063, 5.813, -7.267], [-8.327, 5.925, -7.194], [-6.219, 7.449, -7.362], [-10.469, 7.414, -7.347], [-2.113, 7.417, -7.318], [-2.08, 1.344, -7.233], [-8.351, 4.429, -5.22], [-6.264, 8.96, -5.22], [-4.176, 4.429, -5.22], [-6.264, 3.055, -5.22], [-8.351, 10.334, -5.22], [2.088, 3.055, -5.22], [0.0, 4.429, -5.22], [-2.088, 3.055, -5.22], [-8.351, 5.803, -3.132], [-6.264, 7.381, -3.132], [-4.176, 5.803, -3.132], [-2.088, 7.381, -3.132], [-8.351, 11.708, -3.132], [-10.439, 7.381, -3.132], [0.0, 5.803, -3.132], [-2.088, 1.476, -3.132], [-8.351, 4.429, -1.044], [-6.264, 8.96, -1.044], [-4.176, 4.429, -1.044], [-6.264, 3.055, -1.044], [-8.351, 10.334, -1.044], [2.088, 3.055, -1.044], [0.0, 4.429, -1.044], [-2.088, 3.055, -1.044], [-8.351, 5.803, 1.044], [-6.264, 7.381, 1.044], [-4.176, 5.803, 1.044], [-2.088, 7.381, 1.044], [-8.351, 11.708, 1.044], [-10.439, 7.381, 1.044], [0.0, 5.803, 1.044], [-2.088, 1.476, 1.044], [-8.351, 4.429, 3.132], [-6.264, 8.96, 3.132], [-4.176, 4.429, 3.132], [-6.264, 3.055, 3.132], [-8.351, 10.334, 3.132], [2.088, 3.055, 3.132], [0.0, 4.429, 3.132], [-2.088, 3.055, 3.132], [-8.351, 5.803, 5.22], [-6.264, 7.381, 5.22], [-4.176, 5.803, 5.22], [-2.088, 7.381, 5.22], [-8.351, 11.708, 5.22], [-10.439, 7.381, 5.22], [0.0, 5.803, 5.22], [-2.088, 1.476, 5.22], [-8.384, 4.339, 7.135], [0.06, 4.318, 7.102], [-8.375, 10.193, 7.156], [-4.161, 4.366, 7.174], [-2.067, 3.05, 7.321], [-2.109, 8.94, 7.416], [-10.417, 8.829, 7.46], [-6.284, 8.807, 7.546], [-0.214, 5.674, 9.042], [-3.717, 5.669, 9.15], [-9.205, 5.114, 9.31], [-7.819, 10.868, 9.428], [-10.688, 7.399, 9.883], [-6.497, 6.328, 10.057], [-1.859, 8.206, 10.075], [-6.244, 8.947, 10.059], [-1.842, 2.935, 10.022], [1.649, 4.939, 10.68], [-1.901, 5.484, 10.765], [0.528, 7.168, 10.851], [-0.649, 0.764, 10.849], [-4.226, 7.239, 10.936], [-7.744, 4.156, 11.026], [-8.131, 9.172, 11.484], [-3.906, 5.223, 12.324], [-9.7, 7.64, 12.386], [0.11, 4.298, 12.542], [-5.346, 3.182, 12.564], [-2.414, 3.421, 12.596], [-7.077, 11.101, 12.647], [-6.18, 5.818, 12.666], [2.775, 4.525, 12.752], [-6.318, 8.361, 12.747], [-8.776, 5.452, 12.782], [0.439, 1.764, 12.872], [-0.848, 6.613, 12.914], [1.998, 6.909, 12.972], [-3.72, 8.559, 12.998], [-5.407, 9.863, 14.627], [-8.088, 9.39, 14.629], [-7.691, 6.841, 14.602], [-4.269, 4.75, 14.67], [1.712, 3.068, 14.682], [-3.73, 2.193, 14.673], [-0.994, 2.636, 14.738], [-1.637, 5.105, 14.72], [-6.928, 4.31, 14.734], [1.012, 5.526, 14.774], [3.75, 5.989, 14.751], [-4.976, 7.238, 14.756], [-2.229, 7.659, 14.772], [-10.33, 6.446, 14.82], [-6.556, 8.32, 16.611], [-8.62, 5.378, 16.614], [-7.16, 10.837, 16.649], [2.689, 4.517, 16.677], [-9.197, 7.93, 16.566], [0.604, 1.581, 16.645], [2.101, 7.053, 16.606], [-0.556, 6.616, 16.624], [-0.012, 4.073, 16.709], [-2.716, 3.664, 16.652], [-5.363, 3.25, 16.63], [-3.891, 8.746, 16.626], [-3.264, 6.198, 16.598], [-5.951, 5.788, 16.671], [-8.219, 9.358, 18.553], [-10.273, 6.431, 18.547], [3.73, 5.979, 18.581], [1.045, 5.584, 18.601], [1.65, 3.055, 18.593], [-1.038, 2.615, 18.628], [-3.734, 2.199, 18.572], [-2.25, 7.682, 18.54], [-1.652, 5.146, 18.538], [-4.33, 4.731, 18.523], [-7.009, 4.322, 18.561], [-5.523, 9.803, 18.552], [-4.915, 7.264, 18.576], [-7.581, 6.849, 18.561], [2.708, 4.526, 20.572], [0.591, 1.554, 20.483], [2.094, 7.025, 20.579], [-0.624, 6.612, 20.429], [0.033, 4.113, 20.593], [-2.665, 3.681, 20.456], [-5.362, 3.26, 20.459], [-3.856, 8.77, 20.452], [-3.295, 6.208, 20.478], [-5.983, 5.794, 20.533], [-8.627, 5.384, 20.509], [-7.162, 10.836, 20.509], [-6.559, 8.308, 20.455], [-9.23, 7.897, 20.484]]}, "structure_relaxed_in_r2scan": {"lattice_angstrom": [[4.176, 5.905, 0.0], [-12.527, 5.905, 0.0], [0.119, 3.71, 39.489]], "species": ["Rh", "Rh", "Rh", "Rh", "Rh", "Rh", "Rh", "Rh", "Rh", "Rh", "Rh", "Rh", "Rh", "Rh", "As", "Ga", "Ga", "Ga", "Rh", "Rh", "Rh", "Rh", "As", "Ga", "Rh", "Rh", "Rh", "Ga", "Ga", "Rh", "Ga", "Rh", "As", "Rh", "Ga", "Rh", "Sb", "Rh", "Sb", "Rh", "Sb", "As", "Rh", "Ga", "Sb", "As", "Ga", "As", "Ga", "As", "As", "Ga", "Ga", "Ga", "Ga", "Ga", "Ga", "Sb", "Sb", "Sb", "Sb", "As", "Ga", "As", "Ga", "As", "Ga", "As", "Ga", "Ga", "Sb", "Ga", "Sb", "Ga", "Sb", "Ga", "Sb", "As", "Ga", "As", "Ga", "As", "Ga", "As", "Ga", "Ga", "Sb", "Ga", "Sb", "Ga", "Sb", "Ga", "Sb", "As", "Ga", "As", "Ga", "As", "Ga", "As", "Ga", "Ga", "Sb", "Ga", "Sb", "Ga", "Sb", "Ga", "Sb", "As", "As", "As", "As", "Ga", "Ga", "Ga", "Ga", "Ga", "Ga", "Ga", "Ga", "Sb", "Sb", "Sb", "Rh", "Sb", "As", "Rh", "Rh", "Rh", "Rh", "Rh", "As", "As", "Rh", "Rh", "Rh", "Rh", "Rh", "Rh", "Rh", "Rh", "As", "Ga", "Ga", "Ga", "Ga", "Rh", "Rh", "Rh", "Rh", "Rh", "Rh", "Rh", "Rh", "Rh", "Rh", "Rh", "Rh", "Rh", "Rh", "Rh", "Rh", "Rh", "Rh", "Rh", "Rh", "Rh", "Rh", "Rh", "Rh", "Rh", "Rh", "Rh", "Rh", "Rh", "Rh", "Rh", "Rh", "Rh", "Rh", "Rh", "Rh", "Rh", "Rh", "Rh", "Rh", "Rh", "Rh", "Rh", "Rh", "Rh", "Rh", "Rh", "Rh", "Rh", "Rh", "Rh", "Rh", "Rh", "Rh", "Rh", "Rh"], "cartesian_positions_angstrom": [[0.355, 4.363, -17.155], [-0.287, 6.922, -17.148], [-6.821, 11.092, -17.121], [-5.656, 6.085, -17.112], [-2.348, 3.984, -17.138], [-6.231, 8.594, -17.119], [-8.325, 5.685, -17.027], [2.998, 4.802, -17.026], [-4.945, 3.633, -17.081], [-8.884, 8.23, -17.026], [-1.74, 1.432, -17.07], [-3.501, 9.076, -17.036], [-2.949, 6.493, -17.022], [1.002, 1.818, -16.857], [-0.639, 2.952, -15.397], [-1.748, 8.118, -15.384], [1.215, 5.835, -15.357], [-4.687, 7.553, -15.329], [-3.302, 2.494, -15.161], [-1.26, 5.307, -15.156], [-5.247, 9.925, -15.052], [-6.787, 4.878, -15.049], [-11.27, 6.037, -14.923], [-8.364, 7.116, -14.849], [-8.424, 9.808, -14.729], [-3.983, 5.229, -14.736], [-0.958, 0.795, -14.253], [-2.163, 6.591, -13.35], [2.166, 4.426, -13.192], [-9.653, 5.903, -13.068], [-3.814, 9.899, -13.057], [-5.5, 3.091, -13.132], [-5.604, 5.585, -13.042], [0.414, 6.447, -13.013], [-2.962, 3.421, -12.962], [-0.304, 3.378, -12.973], [-6.742, 9.347, -12.799], [-8.281, 11.319, -11.939], [-11.02, 7.699, -11.801], [-3.601, 5.421, -11.674], [-1.715, 1.377, -11.556], [-0.887, 5.156, -11.448], [-5.81, 7.397, -11.456], [-8.008, 6.257, -11.265], [-3.19, 7.999, -11.239], [-8.316, 10.373, -9.638], [-6.203, 8.999, -9.602], [-4.08, 4.434, -9.456], [-10.403, 8.974, -9.503], [-8.374, 4.712, -9.252], [-0.08, 4.302, -9.206], [-2.132, 2.891, -9.277], [-6.276, 3.34, -9.206], [-8.312, 11.614, -7.42], [-4.17, 5.791, -7.336], [-0.06, 5.815, -7.255], [-8.334, 5.943, -7.172], [-6.208, 7.454, -7.382], [-10.475, 7.426, -7.346], [-2.111, 7.418, -7.313], [-2.076, 1.346, -7.223], [-8.351, 4.429, -5.22], [-6.264, 8.96, -5.22], [-4.176, 4.429, -5.22], [-6.264, 3.055, -5.22], [-8.351, 10.334, -5.22], [2.088, 3.055, -5.22], [0.0, 4.429, -5.22], [-2.088, 3.055, -5.22], [-8.351, 5.803, -3.132], [-6.264, 7.381, -3.132], [-4.176, 5.803, -3.132], [-2.088, 7.381, -3.132], [-8.351, 11.708, -3.132], [-10.439, 7.381, -3.132], [0.0, 5.803, -3.132], [-2.088, 1.476, -3.132], [-8.351, 4.429, -1.044], [-6.264, 8.96, -1.044], [-4.176, 4.429, -1.044], [-6.264, 3.055, -1.044], [-8.351, 10.334, -1.044], [2.088, 3.055, -1.044], [0.0, 4.429, -1.044], [-2.088, 3.055, -1.044], [-8.351, 5.803, 1.044], [-6.264, 7.381, 1.044], [-4.176, 5.803, 1.044], [-2.088, 7.381, 1.044], [-8.351, 11.708, 1.044], [-10.439, 7.381, 1.044], [0.0, 5.803, 1.044], [-2.088, 1.476, 1.044], [-8.351, 4.429, 3.132], [-6.264, 8.96, 3.132], [-4.176, 4.429, 3.132], [-6.264, 3.055, 3.132], [-8.351, 10.334, 3.132], [2.088, 3.055, 3.132], [0.0, 4.429, 3.132], [-2.088, 3.055, 3.132], [-8.351, 5.803, 5.22], [-6.264, 7.381, 5.22], [-4.176, 5.803, 5.22], [-2.088, 7.381, 5.22], [-8.351, 11.708, 5.22], [-10.439, 7.381, 5.22], [0.0, 5.803, 5.22], [-2.088, 1.476, 5.22], [-8.394, 4.326, 7.118], [0.059, 4.319, 7.103], [-8.383, 10.186, 7.145], [-4.176, 4.373, 7.175], [-2.076, 3.054, 7.31], [-2.118, 8.929, 7.436], [-10.432, 8.814, 7.466], [-6.291, 8.779, 7.529], [-0.25, 5.683, 9.04], [-3.733, 5.69, 9.143], [-9.234, 5.113, 9.275], [-7.851, 10.895, 9.412], [-10.72, 7.394, 9.872], [-6.533, 6.317, 10.074], [-1.9, 8.208, 10.099], [-6.255, 8.947, 10.038], [-1.872, 2.941, 10.0], [1.597, 4.944, 10.721], [-1.94, 5.5, 10.746], [0.508, 7.167, 10.864], [-0.681, 0.792, 10.835], [-4.277, 7.25, 10.941], [-7.814, 4.165, 11.024], [-8.111, 9.17, 11.462], [-3.893, 5.247, 12.366], [-9.699, 7.632, 12.321], [0.107, 4.281, 12.604], [-5.349, 3.188, 12.574], [-2.439, 3.413, 12.574], [-7.032, 11.05, 12.685], [-6.177, 5.807, 12.684], [2.803, 4.494, 12.737], [-6.321, 8.36, 12.746], [-8.735, 5.489, 12.87], [0.462, 1.716, 12.88], [-0.856, 6.614, 12.926], [2.026, 6.902, 12.984], [-3.711, 8.554, 13.008], [-5.431, 9.841, 14.66], [-8.11, 9.387, 14.641], [-7.639, 6.858, 14.673], [-4.273, 4.742, 14.678], [1.684, 3.073, 14.68], [-3.709, 2.193, 14.687], [-0.996, 2.64, 14.73], [-1.651, 5.1, 14.705], [-6.948, 4.301, 14.732], [1.019, 5.542, 14.768], [3.757, 5.99, 14.735], [-4.94, 7.24, 14.741], [-2.211, 7.66, 14.776], [-10.298, 6.466, 14.797], [-6.554, 8.331, 16.644], [-8.628, 5.376, 16.622], [-7.147, 10.844, 16.644], [2.708, 4.519, 16.667], [-9.198, 7.92, 16.59], [0.598, 1.585, 16.628], [2.099, 7.049, 16.604], [-0.567, 6.614, 16.627], [0.005, 4.082, 16.69], [-2.696, 3.668, 16.663], [-5.353, 3.256, 16.636], [-3.883, 8.739, 16.628], [-3.258, 6.196, 16.601], [-5.939, 5.793, 16.649], [-8.186, 9.365, 18.563], [-10.283, 6.431, 18.565], [3.748, 5.985, 18.572], [1.058, 5.581, 18.591], [1.656, 3.053, 18.573], [-1.025, 2.612, 18.609], [-3.733, 2.199, 18.56], [-2.246, 7.676, 18.539], [-1.633, 5.149, 18.569], [-4.316, 4.734, 18.538], [-6.998, 4.315, 18.556], [-5.492, 9.811, 18.569], [-4.907, 7.264, 18.58], [-7.581, 6.842, 18.57], [2.726, 4.521, 20.545], [0.605, 1.554, 20.478], [2.102, 7.03, 20.554], [-0.592, 6.618, 20.449], [0.03, 4.104, 20.574], [-2.65, 3.668, 20.461], [-5.36, 3.258, 20.472], [-3.851, 8.759, 20.457], [-3.277, 6.196, 20.486], [-5.967, 5.796, 20.515], [-8.616, 5.384, 20.517], [-7.147, 10.833, 20.537], [-6.541, 8.313, 20.472], [-9.219, 7.902, 20.499]]}}, {"contact_face": "(111)", "contact_strains_percent": [3.6, 1.5], "area_angstrom2": 98.6, "formula": "As24Ga54Rh104Sb28", "electron_barrier_eV": 0.09, "hole_barrier_eV": 0.32, "interface_energy_J_per_m2": -0.02, "rough_electron_barriers_at_the_semiconductors_upper_and_lower_faces_from_the_field_in_its_middle_eV": [0.37, -0.19], "k_mesh": [4, 2, 1], "largest_force_eV_per_angstrom": 0.039, "relaxation_settled": true, "thickest_mixed_layer_angstrom": 3.3, "contact_atoms": 104, "contact_atoms_over_3.6_angstrom_from_the_semiconductors": 62, "structure_from_the_learned_potential": {"lattice_angstrom": [[4.176, 5.905, 0.0], [-12.527, 5.905, 0.0], [-0.322, 2.565, 41.563]], "species": ["Rh", "Rh", "Rh", "Rh", "Rh", "Rh", "Rh", "Rh", "Rh", "Rh", "Rh", "Rh", "Rh", "Rh", "Rh", "Ga", "Rh", "Rh", "Rh", "Rh", "Rh", "Rh", "Rh", "Rh", "Rh", "Rh", "Rh", "Rh", "Rh", "Rh", "Ga", "Ga", "Ga", "Ga", "Sb", "Sb", "Sb", "Sb", "Rh", "As", "As", "As", "As", "Ga", "Ga", "Ga", "Ga", "Ga", "Ga", "Ga", "Ga", "Sb", "Sb", "Sb", "Sb", "As", "Ga", "As", "Ga", "As", "Ga", "As", "Ga", "Ga", "Sb", "Ga", "Sb", "Ga", "Sb", "Ga", "Sb", "As", "Ga", "As", "Ga", "As", "Ga", "As", "Ga", "Ga", "Sb", "Ga", "Sb", "Ga", "Sb", "Ga", "Sb", "As", "Ga", "As", "Ga", "As", "Ga", "As", "Ga", "Ga", "Sb", "Ga", "Sb", "Ga", "Sb", "Ga", "Sb", "As", "As", "As", "As", "Ga", "Ga", "Ga", "Ga", "Ga", "Ga", "Ga", "Ga", "Sb", "Sb", "Sb", "Sb", "As", "As", "As", "As", "Rh", "Rh", "Ga", "Ga", "Ga", "Ga", "Sb", "Ga", "Ga", "Rh", "Ga", "Ga", "Rh", "Rh", "Sb", "Rh", "Rh", "Rh", "Rh", "Rh", "Sb", "Rh", "Rh", "Rh", "Sb", "Rh", "Ga", "Rh", "Rh", "Rh", "Rh", "Rh", "Rh", "Rh", "Rh", "Rh", "Rh", "Rh", "Rh", "Rh", "Rh", "Rh", "Rh", "Rh", "Rh", "Rh", "Rh", "Rh", "Rh", "Rh", "Rh", "Rh", "Rh", "Rh", "Rh", "Rh", "Rh", "Rh", "Rh", "Rh", "Rh", "Rh", "Rh", "Rh", "Rh", "Rh", "Rh", "Rh", "Rh", "Rh", "Rh", "Rh", "Rh", "Rh", "Rh", "Rh", "Rh", "Rh", "Rh", "Rh", "Rh", "Rh", "Rh", "Rh", "Rh", "Rh", "Rh"], "cartesian_positions_angstrom": [[-1.856, 3.917, -15.917], [-2.148, 6.668, -15.891], [-6.582, 3.491, -15.893], [-6.864, 6.277, -15.884], [-4.112, 2.323, -15.89], [-9.087, 4.693, -15.865], [-7.135, 9.008, -15.871], [0.667, 2.716, -15.864], [-4.354, 5.076, -15.865], [-4.683, 7.864, -15.873], [-11.614, 5.901, -15.864], [-9.395, 7.442, -15.847], [-1.598, 1.132, -15.834], [0.388, 5.469, -15.827], [-9.683, 10.239, -15.814], [-7.969, 10.322, -13.848], [-7.442, 4.805, -13.774], [-2.566, 2.554, -13.793], [-0.317, 3.993, -13.743], [-3.095, 7.968, -13.773], [-2.737, 5.201, -13.728], [-7.805, 7.552, -13.719], [-0.571, 6.776, -13.692], [-5.259, 6.384, -13.678], [-9.986, 5.993, -13.634], [-5.013, 3.619, -13.619], [-0.008, 1.326, -13.634], [-10.265, 8.721, -13.647], [-5.531, 9.133, -13.593], [1.936, 5.603, -13.422], [-4.246, 5.109, -11.806], [-8.734, 4.783, -11.776], [0.032, 5.346, -11.75], [-9.509, 10.076, -11.747], [-1.684, 7.955, -11.69], [-1.712, 1.586, -11.653], [-6.338, 7.538, -11.636], [-10.976, 7.176, -11.539], [-7.055, 10.42, -11.457], [-0.012, 4.474, -9.406], [-4.106, 4.51, -9.388], [-8.278, 4.424, -9.349], [-8.407, 10.268, -9.344], [-10.541, 8.879, -9.418], [-2.069, 3.089, -9.408], [-6.216, 9.008, -9.386], [-1.993, 9.047, -9.292], [-8.343, 5.822, -7.283], [-8.379, 11.715, -7.287], [0.017, 5.806, -7.284], [-4.157, 5.849, -7.273], [-2.092, 1.488, -7.333], [-6.262, 7.389, -7.329], [-10.46, 7.349, -7.31], [-2.052, 7.378, -7.303], [-8.351, 4.429, -5.22], [-6.264, 8.96, -5.22], [-4.176, 4.429, -5.22], [-6.264, 3.055, -5.22], [-8.351, 10.334, -5.22], [2.088, 3.055, -5.22], [0.0, 4.429, -5.22], [-2.088, 3.055, -5.22], [-8.351, 5.803, -3.132], [-6.264, 7.381, -3.132], [-4.176, 5.803, -3.132], [-2.088, 7.381, -3.132], [-8.351, 11.708, -3.132], [-10.439, 7.381, -3.132], [0.0, 5.803, -3.132], [-2.088, 1.476, -3.132], [-8.351, 4.429, -1.044], [-6.264, 8.96, -1.044], [-4.176, 4.429, -1.044], [-6.264, 3.055, -1.044], [-8.351, 10.334, -1.044], [2.088, 3.055, -1.044], [0.0, 4.429, -1.044], [-2.088, 3.055, -1.044], [-8.351, 5.803, 1.044], [-6.264, 7.381, 1.044], [-4.176, 5.803, 1.044], [-2.088, 7.381, 1.044], [-8.351, 11.708, 1.044], [-10.439, 7.381, 1.044], [0.0, 5.803, 1.044], [-2.088, 1.476, 1.044], [-8.351, 4.429, 3.132], [-6.264, 8.96, 3.132], [-4.176, 4.429, 3.132], [-6.264, 3.055, 3.132], [-8.351, 10.334, 3.132], [2.088, 3.055, 3.132], [0.0, 4.429, 3.132], [-2.088, 3.055, 3.132], [-8.351, 5.803, 5.22], [-6.264, 7.381, 5.22], [-4.176, 5.803, 5.22], [-2.088, 7.381, 5.22], [-8.351, 11.708, 5.22], [-10.439, 7.381, 5.22], [0.0, 5.803, 5.22], [-2.088, 1.476, 5.22], [-4.195, 4.379, 7.192], [-8.337, 4.403, 7.218], [0.02, 4.367, 7.238], [-8.359, 10.358, 7.281], [-6.269, 8.996, 7.323], [-2.101, 8.916, 7.341], [-2.088, 3.011, 7.384], [-10.398, 8.899, 7.428], [-8.317, 5.853, 9.171], [-4.342, 5.768, 9.195], [-0.005, 5.806, 9.213], [-8.316, 11.781, 9.311], [-2.165, 7.3, 9.464], [-6.32, 7.522, 9.501], [-2.137, 1.557, 9.643], [-10.368, 7.417, 9.705], [-4.375, 3.861, 10.798], [-7.696, 4.502, 11.171], [-0.011, 4.457, 11.248], [-8.132, 10.461, 11.394], [-2.037, 8.506, 11.747], [-6.675, 8.443, 11.935], [-2.029, 3.156, 12.062], [-9.028, 7.864, 12.405], [-1.586, 6.104, 12.513], [2.127, 4.334, 12.539], [-4.351, 7.364, 12.573], [-11.497, 6.554, 12.795], [-5.309, 10.376, 12.81], [-3.815, 4.796, 12.879], [-6.914, 6.074, 12.833], [1.079, 6.749, 12.946], [-10.369, 8.494, 14.374], [-2.487, 2.656, 14.523], [-5.157, 3.418, 14.712], [-0.605, 6.638, 14.788], [-10.144, 5.813, 14.772], [-7.885, 7.366, 14.768], [-5.665, 8.924, 14.774], [1.928, 5.437, 14.82], [-0.179, 3.811, 14.868], [-5.371, 6.183, 14.834], [-3.159, 7.906, 14.83], [-0.104, 1.098, 14.882], [-8.186, 10.11, 14.924], [-7.7, 4.688, 14.885], [-2.764, 5.324, 15.073], [-3.507, 3.601, 16.983], [-11.018, 7.169, 17.006], [0.971, 6.787, 17.03], [-8.532, 6.007, 17.024], [-6.29, 7.514, 17.025], [-1.242, 5.2, 17.076], [-8.823, 8.688, 17.062], [-1.041, 2.431, 17.061], [-4.101, 9.113, 17.039], [-6.538, 10.304, 17.058], [-6.036, 4.785, 17.056], [1.262, 4.002, 17.084], [-1.541, 7.91, 17.074], [3.424, 5.615, 17.095], [-3.806, 6.408, 17.08], [0.586, 2.546, 19.186], [0.34, 5.32, 19.21], [-9.462, 7.247, 19.205], [-9.684, 10.028, 19.224], [2.517, 6.902, 19.242], [-6.946, 6.11, 19.197], [-7.22, 8.86, 19.183], [-7.482, 11.612, 19.191], [-4.426, 4.908, 19.167], [-4.736, 7.705, 19.211], [-4.96, 10.433, 19.202], [-1.92, 3.749, 19.196], [-2.217, 6.496, 19.224], [-2.48, 9.248, 19.191], [0.028, 8.068, 19.2], [-10.367, 8.579, 21.375], [1.895, 5.433, 21.38], [-7.856, 7.398, 21.363], [-8.138, 10.168, 21.368], [-0.062, 1.112, 21.38], [-5.353, 6.213, 21.352], [-5.642, 8.977, 21.358], [-10.087, 5.844, 21.374], [-2.843, 5.047, 21.361], [-3.12, 7.793, 21.368], [-7.584, 4.647, 21.361], [-0.34, 3.857, 21.352], [-0.599, 6.614, 21.37], [-5.062, 3.468, 21.36], [-2.563, 2.297, 21.38], [-8.783, 8.718, 23.544], [3.475, 5.571, 23.564], [-6.263, 7.527, 23.551], [-6.548, 10.265, 23.505], [-11.003, 7.132, 23.566], [-3.771, 6.34, 23.528], [-4.047, 9.105, 23.533], [-8.502, 5.952, 23.538], [-1.259, 5.157, 23.541], [-1.541, 7.934, 23.537], [-5.998, 4.766, 23.514], [1.242, 3.999, 23.519], [0.961, 6.739, 23.544], [-3.494, 3.576, 23.554], [-0.987, 2.417, 23.572]]}, "structure_relaxed_in_r2scan": {"lattice_angstrom": [[4.176, 5.905, 0.0], [-12.527, 5.905, 0.0], [-0.305, 2.543, 41.528]], "species": ["Rh", "Rh", "Rh", "Rh", "Rh", "Rh", "Rh", "Rh", "Rh", "Rh", "Rh", "Rh", "Rh", "Rh", "Rh", "Ga", "Rh", "Rh", "Rh", "Rh", "Rh", "Rh", "Rh", "Rh", "Rh", "Rh", "Rh", "Rh", "Rh", "Rh", "Ga", "Ga", "Ga", "Ga", "Sb", "Sb", "Sb", "Sb", "Rh", "As", "As", "As", "As", "Ga", "Ga", "Ga", "Ga", "Ga", "Ga", "Ga", "Ga", "Sb", "Sb", "Sb", "Sb", "As", "Ga", "As", "Ga", "As", "Ga", "As", "Ga", "Ga", "Sb", "Ga", "Sb", "Ga", "Sb", "Ga", "Sb", "As", "Ga", "As", "Ga", "As", "Ga", "As", "Ga", "Ga", "Sb", "Ga", "Sb", "Ga", "Sb", "Ga", "Sb", "As", "Ga", "As", "Ga", "As", "Ga", "As", "Ga", "Ga", "Sb", "Ga", "Sb", "Ga", "Sb", "Ga", "Sb", "As", "As", "As", "As", "Ga", "Ga", "Ga", "Ga", "Ga", "Ga", "Ga", "Ga", "Sb", "Sb", "Sb", "Sb", "As", "As", "As", "As", "Rh", "Rh", "Ga", "Ga", "Ga", "Ga", "Sb", "Ga", "Ga", "Rh", "Ga", "Ga", "Rh", "Rh", "Sb", "Rh", "Rh", "Rh", "Rh", "Rh", "Sb", "Rh", "Rh", "Rh", "Sb", "Rh", "Ga", "Rh", "Rh", "Rh", "Rh", "Rh", "Rh", "Rh", "Rh", "Rh", "Rh", "Rh", "Rh", "Rh", "Rh", "Rh", "Rh", "Rh", "Rh", "Rh", "Rh", "Rh", "Rh", "Rh", "Rh", "Rh", "Rh", "Rh", "Rh", "Rh", "Rh", "Rh", "Rh", "Rh", "Rh", "Rh", "Rh", "Rh", "Rh", "Rh", "Rh", "Rh", "Rh", "Rh", "Rh", "Rh", "Rh", "Rh", "Rh", "Rh", "Rh", "Rh", "Rh", "Rh", "Rh", "Rh", "Rh", "Rh", "Rh", "Rh", "Rh"], "cartesian_positions_angstrom": [[-1.851, 3.943, -15.913], [-2.149, 6.696, -15.894], [-6.574, 3.523, -15.9], [-6.871, 6.279, -15.882], [-4.104, 2.336, -15.88], [-9.086, 4.714, -15.86], [-7.128, 9.009, -15.883], [0.668, 2.748, -15.851], [-4.354, 5.099, -15.874], [-4.68, 7.873, -15.864], [-11.614, 5.92, -15.866], [-9.396, 7.466, -15.837], [-1.589, 1.162, -15.853], [0.375, 5.493, -15.839], [-9.689, 10.258, -15.823], [-7.944, 10.317, -13.892], [-7.46, 4.814, -13.769], [-2.546, 2.556, -13.806], [-0.313, 4.033, -13.75], [-3.082, 7.998, -13.789], [-2.748, 5.213, -13.735], [-7.796, 7.565, -13.727], [-0.594, 6.8, -13.674], [-5.257, 6.409, -13.675], [-9.987, 6.002, -13.647], [-5.01, 3.646, -13.646], [0.002, 1.335, -13.612], [-10.241, 8.764, -13.624], [-5.524, 9.156, -13.608], [1.915, 5.672, -13.439], [-4.214, 5.113, -11.81], [-8.699, 4.836, -11.767], [0.001, 5.322, -11.755], [-9.495, 10.189, -11.776], [-1.674, 8.038, -11.716], [-1.692, 1.638, -11.661], [-6.334, 7.581, -11.653], [-10.936, 7.207, -11.547], [-7.032, 10.424, -11.423], [-0.013, 4.467, -9.399], [-4.109, 4.497, -9.383], [-8.262, 4.428, -9.345], [-8.451, 10.21, -9.35], [-10.572, 8.834, -9.388], [-2.066, 3.08, -9.388], [-6.211, 9.024, -9.37], [-1.986, 9.031, -9.273], [-8.335, 5.816, -7.28], [-8.392, 11.68, -7.306], [0.02, 5.796, -7.283], [-4.161, 5.829, -7.274], [-2.087, 1.482, -7.323], [-6.255, 7.389, -7.329], [-10.469, 7.32, -7.288], [-2.056, 7.363, -7.292], [-8.351, 4.429, -5.22], [-6.264, 8.96, -5.22], [-4.176, 4.429, -5.22], [-6.264, 3.055, -5.22], [-8.351, 10.334, -5.22], [2.088, 3.055, -5.22], [0.0, 4.429, -5.22], [-2.088, 3.055, -5.22], [-8.351, 5.803, -3.132], [-6.264, 7.381, -3.132], [-4.176, 5.803, -3.132], [-2.088, 7.381, -3.132], [-8.351, 11.708, -3.132], [-10.439, 7.381, -3.132], [0.0, 5.803, -3.132], [-2.088, 1.476, -3.132], [-8.351, 4.429, -1.044], [-6.264, 8.96, -1.044], [-4.176, 4.429, -1.044], [-6.264, 3.055, -1.044], [-8.351, 10.334, -1.044], [2.088, 3.055, -1.044], [0.0, 4.429, -1.044], [-2.088, 3.055, -1.044], [-8.351, 5.803, 1.044], [-6.264, 7.381, 1.044], [-4.176, 5.803, 1.044], [-2.088, 7.381, 1.044], [-8.351, 11.708, 1.044], [-10.439, 7.381, 1.044], [0.0, 5.803, 1.044], [-2.088, 1.476, 1.044], [-8.351, 4.429, 3.132], [-6.264, 8.96, 3.132], [-4.176, 4.429, 3.132], [-6.264, 3.055, 3.132], [-8.351, 10.334, 3.132], [2.088, 3.055, 3.132], [0.0, 4.429, 3.132], [-2.088, 3.055, 3.132], [-8.351, 5.803, 5.22], [-6.264, 7.381, 5.22], [-4.176, 5.803, 5.22], [-2.088, 7.381, 5.22], [-8.351, 11.708, 5.22], [-10.439, 7.381, 5.22], [0.0, 5.803, 5.22], [-2.088, 1.476, 5.22], [-4.214, 4.386, 7.198], [-8.347, 4.405, 7.215], [0.012, 4.358, 7.232], [-8.384, 10.336, 7.264], [-6.27, 8.987, 7.346], [-2.115, 8.906, 7.356], [-2.114, 3.02, 7.393], [-10.423, 8.875, 7.443], [-8.335, 5.864, 9.176], [-4.368, 5.772, 9.211], [-0.029, 5.781, 9.218], [-8.362, 11.74, 9.303], [-2.19, 7.275, 9.456], [-6.351, 7.53, 9.544], [-2.186, 1.552, 9.649], [-10.432, 7.387, 9.721], [-4.402, 3.824, 10.794], [-7.674, 4.47, 11.139], [0.008, 4.349, 11.218], [-8.228, 10.331, 11.327], [-2.051, 8.46, 11.763], [-6.776, 8.378, 11.999], [-2.017, 3.179, 12.058], [-9.144, 7.674, 12.6], [-1.53, 6.076, 12.485], [2.114, 4.285, 12.567], [-4.374, 7.344, 12.574], [-11.652, 6.404, 12.686], [-5.307, 10.304, 12.762], [-3.792, 4.775, 12.867], [-6.91, 6.015, 12.847], [1.174, 6.794, 12.949], [-10.324, 8.608, 14.561], [-2.471, 2.685, 14.532], [-5.145, 3.454, 14.748], [-0.575, 6.642, 14.752], [-10.116, 5.905, 14.63], [-7.844, 7.404, 14.785], [-5.671, 8.982, 14.81], [1.975, 5.503, 14.826], [-0.174, 3.876, 14.903], [-5.36, 6.214, 14.821], [-3.15, 7.954, 14.803], [-0.037, 1.185, 14.808], [-8.133, 10.18, 14.978], [-7.687, 4.712, 14.873], [-2.767, 5.383, 15.073], [-3.492, 3.613, 16.969], [-10.997, 7.18, 16.983], [0.982, 6.8, 17.006], [-8.526, 6.03, 17.013], [-6.264, 7.532, 17.006], [-1.225, 5.217, 17.056], [-8.789, 8.694, 17.054], [-1.028, 2.435, 17.023], [-4.087, 9.151, 17.033], [-6.506, 10.336, 17.058], [-6.023, 4.811, 17.037], [1.294, 4.019, 17.064], [-1.551, 7.924, 17.045], [3.458, 5.647, 17.075], [-3.798, 6.426, 17.062], [0.582, 2.577, 19.17], [0.352, 5.339, 19.189], [-9.456, 7.27, 19.184], [-9.664, 10.053, 19.212], [2.524, 6.915, 19.225], [-6.924, 6.132, 19.193], [-7.201, 8.883, 19.182], [-7.47, 11.625, 19.188], [-4.415, 4.921, 19.164], [-4.716, 7.723, 19.196], [-4.945, 10.459, 19.203], [-1.903, 3.762, 19.179], [-2.199, 6.502, 19.215], [-2.459, 9.26, 19.181], [0.035, 8.087, 19.186], [-10.351, 8.591, 21.343], [1.912, 5.446, 21.359], [-7.847, 7.416, 21.343], [-8.123, 10.18, 21.359], [-0.04, 1.128, 21.355], [-5.338, 6.231, 21.335], [-5.621, 8.987, 21.344], [-10.07, 5.854, 21.348], [-2.83, 5.05, 21.34], [-3.107, 7.806, 21.342], [-7.562, 4.66, 21.34], [-0.324, 3.864, 21.333], [-0.59, 6.628, 21.346], [-5.051, 3.478, 21.341], [-2.549, 2.303, 21.36], [-8.769, 8.722, 23.511], [3.49, 5.571, 23.532], [-6.246, 7.533, 23.506], [-6.528, 10.272, 23.47], [-10.988, 7.137, 23.528], [-3.752, 6.337, 23.494], [-4.034, 9.11, 23.497], [-8.485, 5.948, 23.507], [-1.231, 5.16, 23.506], [-1.523, 7.933, 23.503], [-5.973, 4.769, 23.48], [1.257, 4.004, 23.488], [0.977, 6.735, 23.512], [-3.471, 3.586, 23.512], [-0.963, 2.419, 23.536]]}}, {"contact_face": "(100)", "contact_strains_percent": [4.2, -1.7], "area_angstrom2": 74.0, "formula": "As16Ga36Rh68Sb18", "electron_barrier_eV": -0.01, "hole_barrier_eV": 0.42, "interface_energy_J_per_m2": 0.07, "rough_electron_barriers_at_the_semiconductors_upper_and_lower_faces_from_the_field_in_its_middle_eV": [-0.12, 0.11], "depth_of_the_deepest_atom_whose_bonding_differs_from_the_bulks_angstrom": 4.2, "k_mesh": [4, 2, 1], "largest_force_eV_per_angstrom": 0.107, "relaxation_settled": true, "thickest_mixed_layer_angstrom": 2.2, "contact_atoms": 68, "contact_atoms_over_3.6_angstrom_from_the_semiconductors": 31, "structure_from_the_learned_potential": {"lattice_angstrom": [[0.0, 5.905, 0.0], [-12.527, 0.0, 0.0], [-5.851, 0.911, 36.284]], "species": ["Rh", "Rh", "Rh", "Rh", "Rh", "Rh", "Rh", "Rh", "Rh", "Rh", "Rh", "Rh", "Rh", "Rh", "Rh", "Rh", "Rh", "Rh", "Ga", "Rh", "Ga", "Ga", "Rh", "Sb", "Sb", "Rh", "Rh", "Sb", "As", "As", "As", "Ga", "Ga", "Ga", "Ga", "Ga", "Ga", "Sb", "Sb", "Sb", "As", "Ga", "As", "Ga", "As", "Ga", "Ga", "Sb", "Ga", "Sb", "Ga", "Sb", "As", "Ga", "As", "Ga", "As", "Ga", "Ga", "Sb", "Ga", "Sb", "Ga", "Sb", "As", "Ga", "As", "Ga", "As", "Ga", "Ga", "Sb", "Ga", "Sb", "Ga", "Sb", "As", "Ga", "Ga", "As", "As", "Ga", "Ga", "Sb", "Ga", "Rh", "Ga", "Sb", "Rh", "Sb", "Rh", "Rh", "Rh", "Ga", "Rh", "Ga", "Ga", "As", "Rh", "Rh", "Rh", "Rh", "Rh", "Rh", "Rh", "Rh", "Rh", "Rh", "Rh", "Rh", "Rh", "Rh", "Rh", "Rh", "Rh", "Rh", "Rh", "Rh", "Rh", "Rh", "Rh", "Rh", "Rh", "Rh", "Rh", "Rh", "Rh", "Rh", "Rh", "Rh", "Rh", "Rh", "Rh", "Rh", "Rh", "Rh", "Rh", "Rh"], "cartesian_positions_angstrom": [[-6.98, 4.885, -15.483], [-5.719, 2.573, -15.465], [-9.433, 3.793, -15.467], [-4.442, 6.097, -15.433], [-1.982, 1.389, -15.416], [-10.734, 6.124, -15.433], [-12.001, 2.575, -15.412], [-8.206, 1.423, -15.432], [-3.196, 3.764, -15.385], [-0.691, 4.989, -15.376], [-6.318, 0.668, -13.668], [-10.094, 2.009, -13.628], [-11.314, 4.393, -13.593], [-8.825, 5.549, -13.594], [-1.357, 3.161, -13.542], [-3.944, 2.016, -13.546], [-2.57, 5.534, -13.497], [-7.448, 3.108, -13.457], [-5.086, 4.31, -13.427], [-0.081, 0.863, -13.312], [-9.302, 3.689, -11.921], [-0.705, 4.833, -11.87], [-4.486, 5.918, -11.589], [-10.583, 0.434, -11.623], [-2.261, 1.559, -11.623], [-7.237, 5.091, -11.451], [-11.551, 2.84, -11.393], [-6.487, 1.672, -11.343], [-4.196, 4.611, -9.549], [-0.168, 4.342, -9.488], [-8.3, 4.602, -9.289], [-10.308, 3.101, -9.358], [-2.255, 3.055, -9.338], [-6.237, 3.298, -9.272], [-12.526, 5.784, -7.348], [-4.188, 5.764, -7.328], [-8.31, 5.906, -7.214], [-10.447, 1.482, -7.324], [-2.118, 1.434, -7.308], [-6.208, 1.521, -7.321], [-8.351, 4.429, -5.22], [-10.439, 3.055, -5.22], [-4.176, 4.429, -5.22], [-6.264, 3.055, -5.22], [-12.527, 4.429, -5.22], [-2.088, 3.055, -5.22], [-8.351, 5.803, -3.132], [-10.439, 1.476, -3.132], [-4.176, 5.803, -3.132], [-6.264, 1.476, -3.132], [-12.527, 5.803, -3.132], [-2.088, 1.476, -3.132], [-8.351, 4.429, -1.044], [-10.439, 3.055, -1.044], [-4.176, 4.429, -1.044], [-6.264, 3.055, -1.044], [-12.527, 4.429, -1.044], [-2.088, 3.055, -1.044], [-8.351, 5.803, 1.044], [-10.439, 1.476, 1.044], [-4.176, 5.803, 1.044], [-6.264, 1.476, 1.044], [-12.527, 5.803, 1.044], [-2.088, 1.476, 1.044], [-8.351, 4.429, 3.132], [-10.439, 3.055, 3.132], [-4.176, 4.429, 3.132], [-6.264, 3.055, 3.132], [-12.527, 4.429, 3.132], [-2.088, 3.055, 3.132], [-8.351, 5.803, 5.22], [-10.439, 1.476, 5.22], [-4.176, 5.803, 5.22], [-6.264, 1.476, 5.22], [-12.527, 5.803, 5.22], [-2.088, 1.476, 5.22], [-4.207, 4.358, 7.245], [-2.049, 3.166, 7.19], [-10.494, 3.123, 7.199], [-0.006, 4.534, 7.316], [-8.393, 4.366, 7.332], [-6.302, 2.832, 7.608], [-3.619, 5.379, 9.378], [-10.247, 1.454, 9.372], [-0.141, 5.602, 9.586], [-7.767, 2.73, 9.604], [-9.066, 4.841, 9.64], [-1.723, 2.228, 9.638], [-2.05, 6.092, 11.11], [-6.074, 1.456, 11.116], [-12.14, 1.816, 11.17], [-10.929, 5.149, 11.279], [-8.548, 0.621, 11.347], [-7.069, 4.315, 11.426], [-4.651, 5.22, 11.491], [-9.736, 2.949, 11.647], [-0.698, 4.054, 11.641], [-3.478, 2.993, 11.771], [-1.536, 2.266, 13.244], [-5.428, 3.392, 13.254], [-3.987, 1.123, 13.309], [-2.73, 4.702, 13.32], [-10.363, 1.097, 13.317], [-9.037, 4.72, 13.33], [-0.255, 5.899, 13.332], [-7.838, 2.341, 13.337], [-6.569, 5.887, 13.348], [-11.536, 3.494, 13.411], [-3.414, 2.887, 15.18], [-2.151, 0.552, 15.222], [-0.935, 4.083, 15.179], [-5.899, 1.734, 15.214], [-4.704, 5.234, 15.183], [-9.663, 2.896, 15.208], [-8.427, 0.553, 15.224], [-7.209, 4.08, 15.217], [-12.16, 1.732, 15.216], [-10.945, 5.266, 15.225], [-4.058, 1.116, 17.076], [-2.792, 4.677, 17.059], [-1.548, 2.321, 17.067], [-6.539, 5.847, 17.098], [-5.307, 3.487, 17.094], [-10.307, 1.131, 17.108], [-9.057, 4.68, 17.102], [-7.794, 2.315, 17.086], [-0.294, 5.852, 17.081], [-11.548, 3.49, 17.087], [-4.671, 5.271, 18.983], [-3.431, 2.92, 18.972], [-2.178, 0.556, 18.949], [-7.162, 4.089, 19.016], [-5.944, 1.728, 18.993], [-10.92, 5.266, 18.981], [-9.67, 2.915, 18.987], [-8.421, 0.538, 18.99], [-0.937, 4.06, 18.95], [-12.193, 1.709, 18.961]]}, "structure_relaxed_in_r2scan": {"lattice_angstrom": [[0.0, 5.905, 0.0], [-12.527, 0.0, 0.0], [-5.849, 0.909, 36.265]], "species": ["Rh", "Rh", "Rh", "Rh", "Rh", "Rh", "Rh", "Rh", "Rh", "Rh", "Rh", "Rh", "Rh", "Rh", "Rh", "Rh", "Rh", "Rh", "Ga", "Rh", "Ga", "Ga", "Rh", "Sb", "Sb", "Rh", "Rh", "Sb", "As", "As", "As", "Ga", "Ga", "Ga", "Ga", "Ga", "Ga", "Sb", "Sb", "Sb", "As", "Ga", "As", "Ga", "As", "Ga", "Ga", "Sb", "Ga", "Sb", "Ga", "Sb", "As", "Ga", "As", "Ga", "As", "Ga", "Ga", "Sb", "Ga", "Sb", "Ga", "Sb", "As", "Ga", "As", "Ga", "As", "Ga", "Ga", "Sb", "Ga", "Sb", "Ga", "Sb", "As", "Ga", "Ga", "As", "As", "Ga", "Ga", "Sb", "Ga", "Rh", "Ga", "Sb", "Rh", "Sb", "Rh", "Rh", "Rh", "Ga", "Rh", "Ga", "Ga", "As", "Rh", "Rh", "Rh", "Rh", "Rh", "Rh", "Rh", "Rh", "Rh", "Rh", "Rh", "Rh", "Rh", "Rh", "Rh", "Rh", "Rh", "Rh", "Rh", "Rh", "Rh", "Rh", "Rh", "Rh", "Rh", "Rh", "Rh", "Rh", "Rh", "Rh", "Rh", "Rh", "Rh", "Rh", "Rh", "Rh", "Rh", "Rh", "Rh", "Rh"], "cartesian_positions_angstrom": [[-6.964, 4.892, -15.458], [-5.714, 2.576, -15.436], [-9.449, 3.791, -15.453], [-4.451, 6.11, -15.439], [-1.966, 1.401, -15.402], [-10.71, 6.131, -15.415], [-11.99, 2.594, -15.412], [-8.195, 1.42, -15.425], [-3.194, 3.77, -15.397], [-0.714, 4.995, -15.379], [-6.308, 0.683, -13.658], [-10.073, 2.029, -13.616], [-11.308, 4.394, -13.569], [-8.82, 5.562, -13.559], [-1.34, 3.202, -13.534], [-3.908, 2.032, -13.57], [-2.608, 5.54, -13.522], [-7.485, 3.117, -13.477], [-5.085, 4.326, -13.434], [-0.1, 0.873, -13.348], [-9.311, 3.693, -11.928], [-0.724, 4.866, -11.871], [-4.49, 5.955, -11.57], [-10.597, 0.44, -11.657], [-2.237, 1.579, -11.647], [-7.211, 5.102, -11.448], [-11.57, 2.841, -11.374], [-6.503, 1.689, -11.343], [-4.205, 4.611, -9.548], [-0.201, 4.316, -9.487], [-8.285, 4.593, -9.285], [-10.313, 3.145, -9.347], [-2.28, 3.037, -9.342], [-6.218, 3.289, -9.242], [-12.529, 5.77, -7.365], [-4.18, 5.749, -7.331], [-8.31, 5.903, -7.214], [-10.449, 1.48, -7.336], [-2.116, 1.428, -7.301], [-6.203, 1.505, -7.308], [-8.351, 4.429, -5.22], [-10.439, 3.055, -5.22], [-4.176, 4.429, -5.22], [-6.264, 3.055, -5.22], [-12.527, 4.429, -5.22], [-2.088, 3.055, -5.22], [-8.351, 5.803, -3.132], [-10.439, 1.476, -3.132], [-4.176, 5.803, -3.132], [-6.264, 1.476, -3.132], [-12.527, 5.803, -3.132], [-2.088, 1.476, -3.132], [-8.351, 4.429, -1.044], [-10.439, 3.055, -1.044], [-4.176, 4.429, -1.044], [-6.264, 3.055, -1.044], [-12.527, 4.429, -1.044], [-2.088, 3.055, -1.044], [-8.351, 5.803, 1.044], [-10.439, 1.476, 1.044], [-4.176, 5.803, 1.044], [-6.264, 1.476, 1.044], [-12.527, 5.803, 1.044], [-2.088, 1.476, 1.044], [-8.351, 4.429, 3.132], [-10.439, 3.055, 3.132], [-4.176, 4.429, 3.132], [-6.264, 3.055, 3.132], [-12.527, 4.429, 3.132], [-2.088, 3.055, 3.132], [-8.351, 5.803, 5.22], [-10.439, 1.476, 5.22], [-4.176, 5.803, 5.22], [-6.264, 1.476, 5.22], [-12.527, 5.803, 5.22], [-2.088, 1.476, 5.22], [-4.214, 4.373, 7.236], [-2.067, 3.156, 7.187], [-10.533, 3.088, 7.236], [-0.029, 4.544, 7.324], [-8.424, 4.322, 7.316], [-6.288, 2.832, 7.594], [-3.609, 5.412, 9.362], [-10.179, 1.437, 9.399], [-0.155, 5.636, 9.588], [-7.684, 2.701, 9.596], [-8.999, 4.832, 9.639], [-1.714, 2.257, 9.636], [-2.081, 6.114, 11.102], [-6.098, 1.422, 11.167], [-12.159, 1.784, 11.182], [-10.919, 5.17, 11.256], [-8.551, 0.586, 11.382], [-7.089, 4.283, 11.499], [-4.655, 5.207, 11.48], [-9.756, 2.944, 11.653], [-0.7, 4.065, 11.638], [-3.456, 2.989, 11.755], [-1.536, 2.284, 13.25], [-5.329, 3.465, 13.358], [-4.006, 1.141, 13.268], [-2.749, 4.71, 13.315], [-10.366, 1.115, 13.315], [-9.066, 4.712, 13.344], [-0.253, 5.886, 13.325], [-7.766, 2.383, 13.272], [-6.582, 5.863, 13.362], [-11.536, 3.499, 13.385], [-3.393, 2.896, 15.195], [-2.16, 0.551, 15.207], [-0.909, 4.096, 15.187], [-5.922, 1.738, 15.215], [-4.679, 5.274, 15.192], [-9.658, 2.895, 15.2], [-8.428, 0.562, 15.2], [-7.215, 4.08, 15.219], [-12.176, 1.741, 15.211], [-10.956, 5.273, 15.214], [-4.059, 1.131, 17.082], [-2.785, 4.683, 17.051], [-1.541, 2.321, 17.061], [-6.536, 5.858, 17.096], [-5.303, 3.498, 17.081], [-10.304, 1.136, 17.089], [-9.058, 4.682, 17.085], [-7.804, 2.32, 17.067], [-0.306, 5.864, 17.077], [-11.55, 3.5, 17.079], [-4.679, 5.277, 18.98], [-3.419, 2.933, 18.972], [-2.18, 0.554, 18.95], [-7.166, 4.093, 19.008], [-5.939, 1.737, 18.998], [-10.924, 5.266, 18.959], [-9.673, 2.912, 18.964], [-8.418, 0.55, 18.976], [-0.928, 4.058, 18.954], [-12.192, 1.704, 18.962]]}}], "notes_on_the_results": {"notes": ["at electron barriers under 0.19 eV the Fermi level is inside r²SCAN's own conduction band, whose electrons may hold the barrier up", "in all of its cells the two crystals have mixed, so the interface isn't abrupt: the barrier there is that of the mixed layer found, and not of the contact's own crystal and face, and the interface energy includes the heat of that reaction, as far as this thin cell and short search let it go"]}, "run_times": ["structure search with the learned potential PET-MAD, 8 runs (138 to 211 atoms): 634 to 1,517 s each on 16 vCPUs (AMD EPYC, Intel Xeon).", "r²SCAN relaxation in our DFT code, 3 runs (189 to 210 atoms): 286 to 487 s each on 60 vCPUs (AMD EPYC, Intel Xeon).", "r²SCAN single point in our DFT code (189 atoms): 449 s on 60 vCPUs (Intel Xeon).", "r²SCAN single point in our DFT code, 2 runs (203 to 210 atoms): 236 to 265 s each on 60 vCPUs (Intel Xeon).", "r²SCAN relaxation in our DFT code (138 atoms): 236 s on 16 vCPUs (Intel Xeon).", "r²SCAN single point in our DFT code (138 atoms): 139 s on 16 vCPUs (AMD EPYC)."]}